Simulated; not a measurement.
{"series": "A free film of a compound in the phase monoclinic (P2₁/c) with (001) faces, 4 layers of cations thick, at its crystal's own lattice, bare", "what_changes": "the compound", "about": "These values are gathered from the members' own records, and the series may have further members that aren't given here. A pair of members is compared in the methods that have both. The methods disagree on it if two put it in opposite orders, each by more than any stated margin, and it's otherwise too close to tell if one is within that margin. Signs are counted likewise. A percentage is null where the mean size is within the margin. Agreement between methods doesn't show that they're right.", "quantities": [{"quantity": "the mean surface energy of its two faces, in J/m²", "methods_and_checks": ["Single points, in VASP unless another code is named, on r²SCAN+rVV10 structures that the learned potential PET-MAD searched, at 0 K with static nuclei. One-shot HSE06 is HSE06's energy and levels on r²SCAN+rVV10's orbitals, without self-consistency. r²SCAN+rVV10's bare surface energies, as means over Wulff shapes, against 17 measured on oxides, nearly all by calorimetry on powders: 28% off on average (our mark is 25%), and 7 are too large in size; the changes between them are 79% off (mark 50%), and 37 of 49 go the right way. This missed our marks. The measurements disagree too: monoclinic ZrO2 has 3.45 J/m² by its heat of solution (Radha et al., 2009), and 1.93 by that of adsorbing water (Drazin and Castro, 2015). r²SCAN+rVV10's shifts of the outer atoms, against 18 from diffraction on TiO2, Al2O3, MgO and ZnO: 64% off on average (our mark is 40%), and 12 are too large in size; 16 of 18 have the right sign. This missed our marks. A search with twice the effort, from another seed, found a lower form, by over 0.02 J/m², in 0 of 40 bare films that keep their phase. The largest gain was 0.00 J/m², or 0% of their mean surface energy. The records give the forms so found, but a film with no such start may have missed as much."], "members": [{"member": "HfO2", "r²SCAN+rVV10": 2.001, "r²SCAN": 1.741, "PBEsol": 1.676, "LDA": 1.964, "one-shot HSE06": 1.591, "HSE06": 1.587}, {"member": "ZrO2", "r²SCAN+rVV10": 1.792, "r²SCAN": 1.553, "PBEsol": 1.522, "LDA": 1.814, "one-shot HSE06": 1.449, "HSE06": 1.45}, {"member": "Hf0.5Zr0.5O2", "r²SCAN+rVV10": 1.892, "r²SCAN": 1.642, "PBEsol": 1.596, "LDA": 1.886, "one-shot HSE06": 1.517, "HSE06": 1.515}], "agreement": {"margin": 0.02, "all methods": {"on_each_member's_sign": {"agree": 3, "disagree": 0}, "on_each_pair's_order": {"agree": 3, "disagree": 0}}, "r²SCAN against r²SCAN+rVV10": {"on_each_member's_sign": {"agree": 3, "disagree": 0}, "on_each_pair's_order": {"agree": 3, "disagree": 0}, "mean_difference": -0.25, "mean_absolute_difference_as_percent_of_the_mean_size": 13.2, "mean_absolute_difference_in_changes_between_members_as_percent_of_their_mean_size": 10.0}, "PBEsol against r²SCAN+rVV10": {"on_each_member's_sign": {"agree": 3, "disagree": 0}, "on_each_pair's_order": {"agree": 3, "disagree": 0}, "mean_difference": -0.297, "mean_absolute_difference_as_percent_of_the_mean_size": 15.7, "mean_absolute_difference_in_changes_between_members_as_percent_of_their_mean_size": 26.3}, "LDA against r²SCAN+rVV10": {"on_each_member's_sign": {"agree": 3, "disagree": 0}, "on_each_pair's_order": {"agree": 3, "disagree": 0}, "mean_difference": -0.007, "mean_absolute_difference_as_percent_of_the_mean_size": 1.1, "mean_absolute_difference_in_changes_between_members_as_percent_of_their_mean_size": 28.2}, "one-shot HSE06 against r²SCAN+rVV10": {"on_each_member's_sign": {"agree": 3, "disagree": 0}, "on_each_pair's_order": {"agree": 3, "disagree": 0}, "mean_difference": -0.376, "mean_absolute_difference_as_percent_of_the_mean_size": 19.8, "mean_absolute_difference_in_changes_between_members_as_percent_of_their_mean_size": 32.1}, "HSE06 against r²SCAN+rVV10": {"on_each_member's_sign": {"agree": 3, "disagree": 0}, "on_each_pair's_order": {"agree": 3, "disagree": 0}, "mean_difference": -0.378, "mean_absolute_difference_as_percent_of_the_mean_size": 19.9, "mean_absolute_difference_in_changes_between_members_as_percent_of_their_mean_size": 34.4}}}, {"quantity": "the film's energy over the compound's usual crystal, in meV per cation", "methods_and_checks": ["Single points, in VASP unless another code is named, on r²SCAN+rVV10 structures that the learned potential PET-MAD searched, at 0 K with static nuclei. One-shot HSE06 is HSE06's energy and levels on r²SCAN+rVV10's orbitals, without self-consistency. r²SCAN+rVV10's bare surface energies, as means over Wulff shapes, against 17 measured on oxides, nearly all by calorimetry on powders: 28% off on average (our mark is 25%), and 7 are too large in size; the changes between them are 79% off (mark 50%), and 37 of 49 go the right way. This missed our marks. The measurements disagree too: monoclinic ZrO2 has 3.45 J/m² by its heat of solution (Radha et al., 2009), and 1.93 by that of adsorbing water (Drazin and Castro, 2015). r²SCAN+rVV10's shifts of the outer atoms, against 18 from diffraction on TiO2, Al2O3, MgO and ZnO: 64% off on average (our mark is 40%), and 12 are too large in size; 16 of 18 have the right sign. This missed our marks. A search with twice the effort, from another seed, found a lower form, by over 0.02 J/m², in 0 of 40 bare films that keep their phase. The largest gain was 0.00 J/m², or 0% of their mean surface energy. The records give the forms so found, but a film with no such start may have missed as much."], "members": [{"member": "HfO2", "r²SCAN+rVV10": 823.3, "r²SCAN": 716.2, "PBEsol": 689.4, "LDA": 808.1, "one-shot HSE06": 654.4, "HSE06": 652.7}, {"member": "ZrO2", "r²SCAN+rVV10": 750.7, "r²SCAN": 650.4, "PBEsol": 637.4, "LDA": 759.8, "one-shot HSE06": 607.2, "HSE06": 607.5}, {"member": "Hf0.5Zr0.5O2", "r²SCAN+rVV10": 785.8, "r²SCAN": 682.0, "PBEsol": 662.7, "LDA": 783.4, "one-shot HSE06": 629.8, "HSE06": 629.0}], "agreement": {"margin": 3.0, "all methods": {"on_each_member's_sign": {"agree": 3, "disagree": 0}, "on_each_pair's_order": {"agree": 3, "disagree": 0}}, "r²SCAN against r²SCAN+rVV10": {"on_each_member's_sign": {"agree": 3, "disagree": 0}, "on_each_pair's_order": {"agree": 3, "disagree": 0}, "mean_difference": -104.0, "mean_absolute_difference_as_percent_of_the_mean_size": 13.2, "mean_absolute_difference_in_changes_between_members_as_percent_of_their_mean_size": 9.4}, "PBEsol against r²SCAN+rVV10": {"on_each_member's_sign": {"agree": 3, "disagree": 0}, "on_each_pair's_order": {"agree": 3, "disagree": 0}, "mean_difference": -123.0, "mean_absolute_difference_as_percent_of_the_mean_size": 15.7, "mean_absolute_difference_in_changes_between_members_as_percent_of_their_mean_size": 28.4}, "LDA against r²SCAN+rVV10": {"on_each_member's_sign": {"agree": 3, "disagree": 0}, "on_each_pair's_order": {"agree": 3, "disagree": 0}, "mean_difference": -2.83, "mean_absolute_difference_as_percent_of_the_mean_size": 1.1, "mean_absolute_difference_in_changes_between_members_as_percent_of_their_mean_size": 33.5}, "one-shot HSE06 against r²SCAN+rVV10": {"on_each_member's_sign": {"agree": 3, "disagree": 0}, "on_each_pair's_order": {"agree": 3, "disagree": 0}, "mean_difference": -156.0, "mean_absolute_difference_as_percent_of_the_mean_size": 19.8, "mean_absolute_difference_in_changes_between_members_as_percent_of_their_mean_size": 35.0}, "HSE06 against r²SCAN+rVV10": {"on_each_member's_sign": {"agree": 3, "disagree": 0}, "on_each_pair's_order": {"agree": 3, "disagree": 0}, "mean_difference": -157.0, "mean_absolute_difference_as_percent_of_the_mean_size": 19.9, "mean_absolute_difference_in_changes_between_members_as_percent_of_their_mean_size": 37.7}}}, {"quantity": "the film's gap, in eV", "methods_and_checks": ["Single points, in VASP unless another code is named, on r²SCAN+rVV10 structures that the learned potential PET-MAD searched, at 0 K with static nuclei. One-shot HSE06 is HSE06's energy and levels on r²SCAN+rVV10's orbitals, without self-consistency. The crystals' ionisation energies in HSE06, one-shot or self-consistent, against 9 from photoemission on oxides and GaN: 7% off on average (our mark is 10%), and 3 are too large in size; the changes between them are 71% off (mark 50%), and 24 of 27 go the right way. This missed our marks. A search with twice the effort, from another seed, found a lower form, by over 0.02 J/m², in 0 of 40 bare films that keep their phase. The largest gain was 0.00 J/m², or 0% of their mean surface energy. The records give the forms so found, but a film with no such start may have missed as much. One-shot gaps are wider than self-consistent ones by 10% in TiO2, 32% in CeO2, and within 5% of them in our other compounds that had both."], "members": [{"member": "HfO2", "r²SCAN+rVV10": 4.19, "one-shot HSE06": 5.4, "HSE06": 5.27}, {"member": "ZrO2", "r²SCAN+rVV10": 3.97, "one-shot HSE06": 5.17, "HSE06": 5.05}, {"member": "Hf0.5Zr0.5O2", "r²SCAN+rVV10": 3.98, "one-shot HSE06": 5.2, "HSE06": 5.08}], "agreement": {"margin": 0.05, "all methods": {"on_each_member's_sign": {"agree": 3, "disagree": 0}, "on_each_pair's_order": {"agree": 2, "disagree": 0, "too_close_to_tell": 1}}, "one-shot HSE06 against r²SCAN+rVV10": {"on_each_member's_sign": {"agree": 3, "disagree": 0}, "on_each_pair's_order": {"agree": 2, "disagree": 0, "too_close_to_tell": 1}, "mean_difference": 1.21, "mean_absolute_difference_as_percent_of_the_mean_size": 29.9, "mean_absolute_difference_in_changes_between_members_as_percent_of_their_mean_size": 9.1}, "HSE06 against r²SCAN+rVV10": {"on_each_member's_sign": {"agree": 3, "disagree": 0}, "on_each_pair's_order": {"agree": 2, "disagree": 0, "too_close_to_tell": 1}, "mean_difference": 1.09, "mean_absolute_difference_as_percent_of_the_mean_size": 26.9, "mean_absolute_difference_in_changes_between_members_as_percent_of_their_mean_size": 9.1}}}, {"quantity": "the crystal's ionisation energy through the film's faces, as their mean, in eV", "methods_and_checks": ["Single points, in VASP unless another code is named, on r²SCAN+rVV10 structures that the learned potential PET-MAD searched, at 0 K with static nuclei. One-shot HSE06 is HSE06's energy and levels on r²SCAN+rVV10's orbitals, without self-consistency. The crystals' ionisation energies in HSE06, one-shot or self-consistent, against 9 from photoemission on oxides and GaN: 7% off on average (our mark is 10%), and 3 are too large in size; the changes between them are 71% off (mark 50%), and 24 of 27 go the right way. This missed our marks. A search with twice the effort, from another seed, found a lower form, by over 0.02 J/m², in 0 of 40 bare films that keep their phase. The largest gain was 0.00 J/m², or 0% of their mean surface energy. The records give the forms so found, but a film with no such start may have missed as much. One-shot gaps are wider than self-consistent ones by 10% in TiO2, 32% in CeO2, and within 5% of them in our other compounds that had both."], "members": [{"member": "HfO2", "r²SCAN+rVV10": 7.8, "one-shot HSE06": 8.54, "HSE06": 8.52}, {"member": "ZrO2", "r²SCAN+rVV10": 7.64, "one-shot HSE06": 8.38, "HSE06": 8.36}, {"member": "Hf0.5Zr0.5O2", "r²SCAN+rVV10": 7.72, "one-shot HSE06": 8.45, "HSE06": 8.44}], "agreement": {"margin": 0.05, "all methods": {"on_each_member's_sign": {"agree": 3, "disagree": 0}, "on_each_pair's_order": {"agree": 3, "disagree": 0}}, "one-shot HSE06 against r²SCAN+rVV10": {"on_each_member's_sign": {"agree": 3, "disagree": 0}, "on_each_pair's_order": {"agree": 3, "disagree": 0}, "mean_difference": 0.737, "mean_absolute_difference_as_percent_of_the_mean_size": 9.5, "mean_absolute_difference_in_changes_between_members_as_percent_of_their_mean_size": 6.3}, "HSE06 against r²SCAN+rVV10": {"on_each_member's_sign": {"agree": 3, "disagree": 0}, "on_each_pair's_order": {"agree": 3, "disagree": 0}, "mean_difference": 0.72, "mean_absolute_difference_as_percent_of_the_mean_size": 9.3, "mean_absolute_difference_in_changes_between_members_as_percent_of_their_mean_size": 0.0}}}, {"quantity": "the mean surface stress, in N/m", "methods_and_checks": ["Single points, in VASP unless another code is named, on r²SCAN+rVV10 structures that the learned potential PET-MAD searched, at 0 K with static nuclei. One-shot HSE06 is HSE06's energy and levels on r²SCAN+rVV10's orbitals, without self-consistency. It hasn't been checked against measurements. A search with twice the effort, from another seed, found a lower form, by over 0.02 J/m², in 0 of 40 bare films that keep their phase. The largest gain was 0.00 J/m², or 0% of their mean surface energy. The records give the forms so found, but a film with no such start may have missed as much."], "members": [{"member": "HfO2", "r²SCAN+rVV10": 3.58}, {"member": "ZrO2", "r²SCAN+rVV10": 3.38}, {"member": "Hf0.5Zr0.5O2", "r²SCAN+rVV10": 3.51}]}]}